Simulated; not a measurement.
{"formula": "Ag3OsI2F6", "space_group": "C2/m", "property": "refractive index and optical absorption", "method": {"name": "r²SCAN by independent particles, moved to HSE06's gap, without excitons, local fields, phonons or spin–orbit coupling", "program": "dft", "known_error": "We have no test on magnets, and in our tests on 54 other crystals with direct gaps over 1.2 eV, it missed the refractive index measured below the gap by 3% on average."}, "notes": ["In a magnet one shift for all transitions is crude, and those within an ion's own shell, which colour many such crystals, are missing. If p, d or f levels of Os and I form a band edge, spin–orbit coupling mixes them, which can brighten a weak or forbidden transition, though not one that parity forbids, and can shrink the spread between polarisations.", "Spin–orbit coupling, which is left out, may change the gap and this spectrum.", "The onsets share the error of HSE06's gap. In our one test on a magnet of a 4d or 5d metal HSE06's gap was about 2 eV wider than the measured one, and in 44 magnetic insulators of 3d metals it missed by 0.7 eV on average.", "The remaining notes are on the crystal's structure and ground state.", "With spin–orbit coupling a gap in r²SCAN is usually too narrow, so it needn't be nearer the real one than the gap without.", "The magnetic orders were compared without spin–orbit coupling, which is strong on Os, and can change which is lowest.", "r²SCAN can choose the wrong magnetic order, or give one to a crystal that really has none."], "caution": "The crystal's structure or ground state is in some doubt; see the notes after the results.", "values": {"refractive_index_at_long_wavelengths": 1.98, "electronic_permittivity": 3.94, "refractive_index_at_589_nm": 2.19, "refractive_index_at_589_nm_by_polarisation": {"at 14° from c": 2.08, "along b": 2.2, "at 16° from a": 2.28}, "birefringence_at_long_wavelengths": 0.108, "birefringence_at_589_nm": 0.199, "abbe_number": null, "onset_of_direct_absorption_at_1_per_μm_eV": 2.03, "onset_above_band_gap_eV": 0.08, "onset_of_direct_absorption_at_10_per_μm_eV": 4.83, "direct_absorption_at_589_nm_per_μm": 2.2, "efficiency_of_an_ideal_solar_cell_0.5_μm_thick_by_direct_absorption_percent": 20.7}, "structure": {"cell": {"a": 14.021, "b": 7.342, "c": 4.836, "beta": 92.29}, "sites": [["Ag", "2a", 0, 0, 0], ["Ag", "4f", 0.25, 0.25, 0.5], ["Os", "2d", 0, 0.5, 0.5], ["I", "4i", 0.1899, 0, 0.12], ["F", "4i", 0.3888, 0, 0.7091], ["F", "8j", 0.0571, 0.3152, 0.7239]], "relaxed_in": "r²SCAN", "starting_structure": "a calculated one from the Alexandria database"}, "ground_state": {"method": "r²SCAN", "program": "dft", "energy_above_hull_meV_per_atom": 0, "magnetic_order": "antiferromagnetic"}, "notes_on_the_results": {"notes": ["Every transition is moved up by 0.80 eV, which makes the least direct gap 1.98 eV, as in HSE06. The band gap in HSE06 is 1.95 eV, and without phonons nothing is absorbed between the two.", "The transition across r²SCAN's least direct gap is weak: its Kane energy 2|p|²/m is 0.03 eV, as a mean over polarisations. That is summed over the 2 transitions within about 0.03 eV of the lowest. No transition at that point up to 3.0 eV higher has a mean Kane energy of 1 eV.", "Some polarisation reaches 1 per μm at 2.02 eV, and at 2.31 eV all of them do, a spread of 0.29 eV. The first polarisation lies at 7° from a and the last nearly perpendicular to the ab plane, 86° apart.", "Up to 9 eV, the mean ε₂, smoothed by 0.1 eV, has peaks of 1.1 at 2.7 eV, 6.1 at 6.1 eV and 4.3 at 7.4 eV.", "Light of 589 nm lies above the direct gap, so the index there is the real part of a complex one, which we haven't tested and which can change fast with the wavelength. The mean index doesn't rise from 656 nm to 486, where it is 2.11 and 2.08, so it has no Abbe number.", "Sunlight (AM1.5G) offers 15.6 mA/cm² above the band gap of 1.95 eV, of which a film 500 nm thick on a mirror, with no reflection at its front, absorbs 13.6. With only the radiative loss of a perfect absorber with that gap, a film's efficiency would be 20.7%.", "The remaining notes are on the crystal's structure and ground state.", "The ground state's band edges weren't searched for again with spin–orbit coupling, so its gap with that may be too wide.", "Without a U, the gap in r²SCAN of a compound with moments on an open d shell can be several times too narrow."]}, "run_times": {"this_property": ["HSE06 single point with band energies (24 atoms, 16 k-points, bands at 3 k-points, spin-polarised): 54 s on 16 vCPUs (AMD EPYC).", "r²SCAN single point with independent-particle optics (24 atoms, 75 k-points, 254 bands, k·p interpolation between the k-points, spin-polarised): 3.1 min on 16 vCPUs (Intel Xeon).", "r²SCAN single point with independent-particle optics (24 atoms, 75 k-points, 1 k-point for the optics, 44 empty bands, spin-polarised): 60 s on 16 vCPUs (Intel Xeon).", "Together these used 80 vCPU-minutes."]}}